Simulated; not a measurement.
{"material": "amorphous SiO₂/largely crystalline HfO₂ with an oxide layer of 50% Ga and 50% Sc", "family": "dipole layers between amorphous silica and largely crystalline hafnia", "design": {"dopant": "Ga", "codopant": "Sc", "share": 50}, "added_cations_1e14_per_cm2": {"Ga": 3.63, "Sc": 3.63}, "method": "Learned potentials made this structure. NEP89 quenched the two films, and PET-MAD relaxed them, and then, with every mass set to 25 u, melted the middle of the stack at 5000 K, held it at 3200 K for 4.5 ps, cooled it to 1400 K in 9 ps and then to 100 K, and relaxed it. r²SCAN at 500 eV (PAW, Γ point, dipole correction) then relaxed it for up to 12 steps, towards 0.12 eV/Å. Atoms tagged 0 stayed where the potentials put them, and those tagged 2 moved as one body. The undoped stacks' and crystalline oxides' values were calculated beforehand in the DFT code, with the same PAW files. A threshold shift is the vacuum step of a blank, which is the same stack with a layer of HfO₂, less this stack's.", "check_against_measurements": "This method missed its check: for six elements, differences between mean shifts were 0.32 V off, where 0.25 was allowed and predicting no change gives 0.44. That supports a large change's direction, and not its size. The other quantities are unchecked. No measured shift was compared for Ga. Measured with Sc alone, in other stacks: −0.05 V for a whole film of its oxide, with fixed charge taken out (Adachi et al., ECS Transactions 11(4), 157, 2007).", "limits": "There is no silicon channel, gate metal or fixed charge, and the layer was put at the interface by hand. The potentials have no explicit long-range electrostatics. PET-MAD's energies favour large dipoles more than r²SCAN's do, so it probably exaggerates differences between layers. The slab's free faces can set its gap. The melt's height is fixed by an assumed volume for each oxide, which the added thickness mostly repeats.", "note": "This is one small glass. Its step scatters from glass to glass by 0.6 to 1.2 V, depending on the layer, so only the mean of many is a prediction. A state's shares are as the DFT code divides it among the atoms, and another division would give other shares.", "zero_of_the_shifts": "The blank only adds HfO₂ to HfO₂, which should shift nothing, yet its vacuum step lies 0.26 ± 0.05 V from that of the stack with no layer, for an unknown cause. So the zero of these shifts is unsure by about that much, and those from the blank were mostly more negative than the measured ones. This layer's mean shift is negative from the blank and positive from the stack with no layer, so the calculation doesn't show which way it moves a threshold.", "threshold_shift_of_all_cells_V": {"mean": -0.052, "standard_error": 0.061, "cells": 126, "mean_from_the_stack_with_no_layer": 0.207}, "r2SCAN": {"vacuum_step_hafnia_less_silica_eV": -1.842, "slab_gap_eV": 3.864, "highest_filled_state_shares": {"Si": 0.04, "O": 0.94, "Hf": 0.0, "Ga": 0.0, "Sc": 0.01}, "lowest_empty_state_shares": {"Si": 0.0, "O": 0.48, "Hf": 0.38, "Ga": 0.11, "Sc": 0.02}, "threshold_shift_V": 0.449, "largest_force_left_eV_per_angstrom": 0.086, "dopants": {"Ga": {"effective_coordination_number": 3.96, "oxygen_bond_angstrom": 1.868, "share_of_its_oxygens_on_Si": 0.13, "share_of_its_oxygens_on_Hf": 0.73}, "Sc": {"effective_coordination_number": 4.73, "oxygen_bond_angstrom": 2.065, "share_of_its_oxygens_on_Si": 0.41, "share_of_its_oxygens_on_Hf": 0.53}}, "Si_O_Si_bridges": 42, "oxygens_on_one_Si": 12, "O_O_bonds": 0}, "structure_from_the_learned_potentials": {"cell_angstrom": [10.5, 10.5, 28.0], "elements": "Si O O O O O O O O O Si Si O Si O O O O O Si O O Si Si Si O O Si O O O O O Si Si Si Si O O O Si O Si O O Si O Si O O O O O O O Si Si O O Si O Si Si O O Si O O O O O Si Hf Hf O Hf Hf O O O Hf O Hf O O O O O O O O O O O Hf Hf O O O O O O O O O O O Hf O O O Hf O Hf Hf O Hf O O Hf O Hf Hf O O Hf O O Hf O O Hf Hf O Hf O O O Hf O Hf O O Hf O Ga Sc Sc O O O Sc O O O O O O O O Sc Ga Ga Ga", "tags": "01001000000011111010000110011010001111010101011010101011001001100001111011121212221222222221112211222112122112121211121212221112211121211112122111111111111111111111", "positions_angstrom": [[1.001, 0.464, 6.105], [0.829, 9.522, 10.072], [0.733, 9.462, 5.478], [10.414, 1.648, 5.764], [2.444, 0.814, 11.351], [9.079, 9.995, 8.442], [3.467, 5.588, 7.317], [7.79, 6.24, 5.117], [2.524, 7.428, 5.492], [0.857, 7.606, 7.43], [3.625, 1.691, 6.569], [9.263, 5.832, 5.7], [0.663, 2.734, 12.924], [3.703, 1.814, 11.407], [5.53, 10.001, 14.334], [6.443, 3.951, 11.936], [5.276, 8.426, 12.087], [1.061, 4.887, 7.667], [1.407, 4.316, 17.333], [0.24, 6.236, 8.06], [2.949, 3.075, 7.055], [9.174, 3.035, 7.797], [0.988, 7.881, 5.828], [5.601, 5.289, 12.445], [3.118, 4.748, 10.962], [4.939, 6.402, 5.169], [7.831, 2.153, 5.739], [0.502, 4.248, 13.387], [0.025, 6.331, 9.671], [4.55, 7.909, 7.249], [4.627, 1.718, 10.075], [6.599, 3.22, 7.797], [0.977, 0.293, 7.711], [2.572, 4.368, 7.93], [7.799, 3.359, 11.179], [0.04, 10.486, 8.985], [0.384, 6.269, 11.273], [7.246, 9.108, 10.311], [10.41, 6.859, 5.107], [4.712, 1.424, 12.632], [3.802, 6.824, 6.284], [7.676, 2.243, 10.01], [9.294, 2.764, 6.173], [8.155, 4.506, 9.988], [5.089, 1.95, 5.901], [5.682, 8.561, 10.57], [1.949, 5.792, 11.27], [7.906, 3.385, 8.774], [2.994, 4.235, 9.447], [3.947, 0.714, 7.802], [3.213, 3.328, 11.741], [9.305, 6.053, 7.324], [0.039, 1.234, 10.093], [6.349, 5.993, 7.279], [10.194, 5.067, 12.201], [4.574, 0.793, 14.119], [7.565, 9.588, 8.773], [6.233, 4.165, 5.342], [3.567, 5.524, 17.005], [6.339, 5.727, 5.672], [6.504, 0.295, 8.547], [4.953, 0.477, 9.048], [0.932, 0.29, 11.153], [2.498, 0.951, 5.657], [7.126, 8.416, 7.754], [6.422, 2.822, 6.21], [9.533, 4.225, 5.447], [6.562, 6.381, 13.047], [5.643, 7.233, 9.582], [4.455, 5.576, 11.373], [4.643, 9.614, 9.852], [5.906, 7.376, 7.984], [2.052, 0.261, 18.703], [8.764, 0.335, 18.656], [0.561, 9.122, 15.077], [8.839, 6.888, 22.464], [5.169, 5.426, 18.684], [1.835, 8.142, 20.88], [3.631, 9.61, 19.282], [1.838, 0.167, 21.074], [3.588, 9.554, 21.363], [5.337, 8.142, 20.882], [7.326, 3.196, 17.217], [0.091, 5.738, 22.887], [3.588, 2.931, 22.835], [8.838, 5.415, 21.078], [0.088, 8.178, 22.836], [5.336, 2.892, 20.878], [7.084, 2.93, 22.834], [7.087, 8.18, 22.839], [3.589, 0.491, 22.888], [1.509, 1.909, 17.729], [3.29, 3.26, 15.576], [4.98, 4.506, 13.787], [3.588, 4.303, 21.363], [0.088, 9.553, 21.366], [3.427, 4.356, 19.255], [2.386, 9.756, 17.007], [0.088, 2.93, 22.833], [7.087, 0.491, 22.893], [1.838, 2.893, 20.878], [9.148, 2.201, 17.994], [8.043, 2.134, 15.383], [3.588, 5.74, 22.891], [0.036, 5.296, 19.354], [8.837, 8.142, 20.882], [5.34, 0.167, 21.074], [7.23, 0.021, 15.47], [5.608, 1.794, 14.967], [5.337, 5.417, 21.075], [5.359, 9.319, 17.231], [7.087, 9.553, 21.368], [4.05, 7.253, 15.166], [1.839, 6.887, 22.462], [3.428, 5.131, 14.985], [7.198, 4.712, 19.071], [6.74, 3.172, 14.047], [8.837, 0.166, 21.079], [3.655, 6.909, 18.99], [5.338, 1.638, 22.462], [7.146, 9.788, 19.293], [8.838, 1.638, 22.463], [5.337, 6.888, 22.464], [7.086, 5.741, 22.888], [5.777, 6.856, 17.496], [3.734, 7.846, 17.17], [3.876, 1.474, 18.411], [0.088, 0.49, 22.889], [1.839, 1.64, 22.461], [7.105, 8.403, 15.395], [8.519, 10.324, 14.023], [1.884, 5.793, 18.691], [7.086, 4.304, 21.363], [0.109, 10.108, 19.102], [0.089, 4.304, 21.363], [8.648, 9.782, 16.968], [9.039, 4.546, 17.127], [5.397, 3.703, 17.545], [5.345, 0.132, 18.712], [1.84, 5.418, 21.072], [0.049, 2.983, 16.712], [3.584, 8.181, 22.833], [8.837, 2.892, 20.88], [3.251, 3.184, 17.505], [8.657, 7.242, 17.874], [8.872, 5.413, 15.436], [5.632, 7.966, 13.98], [10.277, 8.102, 16.654], [3.077, 0.526, 14.507], [10.049, 4.094, 14.777], [1.787, 5.09, 13.932], [9.786, 1.532, 13.683], [0.038, 7.607, 12.073], [9.544, 7.037, 15.114], [0.191, 10.496, 12.566], [7.195, 4.545, 15.4], [6.802, 1.231, 17.623], [1.498, 7.298, 17.416], [8.302, 2.722, 12.628], [0.367, 1.424, 15.44], [9.891, 8.731, 13.515], [8.839, 5.637, 18.796], [7.106, 8.072, 17.206], [1.644, 0.053, 15.46]]}, "structure_after_r2SCAN": {"cell_angstrom": [10.5, 10.5, 28.0], "elements": "Si O O O O O O O O O Si Si O Si O O O O O Si O O Si Si Si O O Si O O O O O Si Si Si Si O O O Si O Si O O Si O Si O O O O O O O Si Si O O Si O Si Si O O Si O O O O O Si Hf Hf O Hf Hf O O O Hf O Hf O O O O O O O O O O O Hf Hf O O O O O O O O O O O Hf O O O Hf O Hf Hf O Hf O O Hf O Hf Hf O O Hf O O Hf O O Hf Hf O Hf O O O Hf O Hf O O Hf O Ga Sc Sc O O O Sc O O O O O O O O Sc Ga Ga Ga", "tags": "01001000000011111010000110011010001111010101011010101011001001100001111011121212221222222221112211222112122112121211121212221112211121211112122111111111111111111111", "positions_angstrom": [[1.001, 0.464, 6.105], [0.878, 9.474, 10.031], [0.733, 9.462, 5.478], [10.414, 1.648, 5.764], [2.524, 0.73, 11.353], [9.079, 9.995, 8.442], [3.467, 5.588, 7.317], [7.79, 6.24, 5.117], [2.524, 7.428, 5.492], [0.857, 7.606, 7.43], [3.625, 1.691, 6.569], [9.263, 5.832, 5.7], [0.686, 2.512, 12.72], [3.739, 1.784, 11.405], [5.682, 9.845, 14.071], [6.436, 3.817, 11.863], [5.208, 8.28, 12.03], [1.061, 4.887, 7.667], [1.646, 4.103, 16.988], [0.24, 6.236, 8.06], [2.949, 3.075, 7.055], [9.174, 3.035, 7.797], [0.988, 7.881, 5.828], [5.67, 5.198, 12.359], [3.144, 4.701, 10.932], [4.939, 6.402, 5.169], [7.831, 2.153, 5.739], [0.558, 4.016, 13.214], [0.008, 6.284, 9.65], [4.55, 7.909, 7.249], [4.666, 1.697, 10.08], [6.599, 3.22, 7.797], [0.977, 0.293, 7.711], [2.572, 4.368, 7.93], [7.825, 3.276, 11.143], [0.056, 10.455, 8.987], [0.396, 6.15, 11.222], [7.222, 9.095, 10.308], [10.41, 6.859, 5.107], [4.796, 1.467, 12.645], [3.802, 6.824, 6.284], [7.729, 2.188, 9.958], [9.294, 2.764, 6.173], [8.145, 4.479, 10.002], [5.089, 1.95, 5.901], [5.664, 8.52, 10.546], [1.982, 5.754, 11.217], [7.906, 3.385, 8.774], [3.024, 4.173, 9.429], [3.947, 0.714, 7.802], [3.218, 3.285, 11.726], [9.305, 6.053, 7.324], [0.084, 1.18, 10.117], [6.349, 5.993, 7.279], [10.238, 4.881, 12.073], [4.664, 0.602, 14.026], [7.565, 9.588, 8.773], [6.233, 4.165, 5.342], [3.85, 5.201, 16.844], [6.339, 5.727, 5.672], [6.504, 0.295, 8.547], [4.955, 0.458, 9.038], [0.998, 0.216, 11.144], [2.498, 0.951, 5.657], [7.126, 8.416, 7.754], [6.422, 2.822, 6.21], [9.533, 4.225, 5.447], [6.663, 6.281, 12.916], [5.641, 7.198, 9.566], [4.495, 5.505, 11.328], [4.641, 9.594, 9.839], [5.906, 7.376, 7.984], [2.201, 0.033, 18.496], [8.91, 0.053, 18.476], [0.634, 8.88, 14.935], [8.998, 6.384, 22.167], [5.328, 5.184, 18.428], [1.995, 7.638, 20.582], [3.772, 9.226, 18.962], [1.998, -0.337, 20.777], [3.747, 9.05, 21.066], [5.497, 7.638, 20.584], [7.507, 2.917, 17.018], [0.25, 5.234, 22.59], [3.747, 2.427, 22.537], [8.998, 4.911, 20.781], [0.248, 7.674, 22.539], [5.496, 2.388, 20.581], [7.243, 2.426, 22.536], [7.247, 7.676, 22.542], [3.749, -0.013, 22.591], [1.685, 1.683, 17.515], [3.443, 3.034, 15.296], [5.045, 4.442, 13.709], [3.748, 3.799, 21.066], [0.248, 9.049, 21.069], [3.595, 4.008, 19.0], [2.434, 9.533, 16.808], [0.248, 2.426, 22.535], [7.246, -0.013, 22.595], [1.998, 2.389, 20.581], [9.35, 1.894, 17.767], [8.077, 1.888, 15.223], [3.748, 5.236, 22.593], [0.226, 4.858, 19.086], [8.997, 7.638, 20.584], [5.499, -0.337, 20.777], [7.253, -0.211, 15.369], [5.655, 1.53, 14.992], [5.496, 4.913, 20.778], [5.363, 9.309, 16.864], [7.247, 9.049, 21.071], [4.113, 7.085, 15.094], [1.999, 6.383, 22.164], [3.45, 4.961, 14.863], [7.367, 4.405, 18.821], [6.669, 2.947, 13.922], [8.996, -0.338, 20.782], [3.796, 6.582, 18.817], [5.498, 1.134, 22.164], [7.281, 9.307, 18.971], [8.997, 1.134, 22.166], [5.497, 6.384, 22.167], [7.246, 5.237, 22.591], [5.951, 6.816, 17.482], [3.883, 7.731, 17.081], [4.012, 1.185, 18.248], [0.248, -0.014, 22.591], [1.999, 1.136, 22.164], [7.168, 8.181, 15.296], [8.547, 10.134, 13.903], [2.078, 5.47, 18.466], [7.246, 3.8, 21.066], [0.26, 9.784, 18.837], [0.248, 3.8, 21.065], [8.771, 9.474, 16.802], [9.189, 4.267, 16.91], [5.581, 3.395, 17.339], [5.495, -0.133, 18.485], [2.0, 4.914, 20.774], [0.229, 2.755, 16.522], [3.744, 7.677, 22.536], [8.997, 2.388, 20.582], [3.475, 2.892, 17.229], [8.925, 6.926, 17.709], [8.962, 5.167, 15.23], [5.671, 7.798, 13.897], [10.492, 7.827, 16.509], [3.179, 0.223, 14.336], [10.119, 3.817, 14.597], [1.818, 4.874, 13.782], [9.774, 1.359, 13.572], [-0.003, 7.459, 12.018], [9.638, 6.801, 14.983], [0.262, 10.337, 12.536], [7.286, 4.312, 15.212], [7.013, 0.968, 17.575], [1.718, 7.014, 17.222], [8.298, 2.604, 12.574], [0.465, 1.201, 15.253], [9.857, 8.556, 13.452], [9.032, 5.304, 18.583], [7.42, 7.856, 17.113], [1.706, -0.186, 15.243]]}, "run_times": ["melt and quench of 2 cells with the learned potential PET-MAD, 64 runs (164 atoms): 2,582 to 6,351 s each on 4 vCPUs (AMD EPYC, Intel Xeon).", "r²SCAN relaxation, 127 runs (164 atoms): 113 to 1,102 s each on 16 vCPUs (AMD EPYC, Intel Xeon).", "HSE06 single point, 4 runs (164 atoms): 692 to 893 s each on 16 vCPUs (AMD EPYC, Intel Xeon)."]}